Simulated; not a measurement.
{"material": "amorphous Y₂Zr₂O₇ on Si₃Ge", "family": "amorphous insulators on silicon, germanium and other cubic channels", "design": {"channel": "Si3Ge", "host": "Zr", "guest": "Y", "share": 0.5, "nitrogen": 0}, "what": "one periodic stack of amorphous Y₂Zr₂O₇ and Si₃Ge(001), with two interfaces", "formula": "Y20Zr20Ge24O86Si64", "method": "A stack is periodic, with two abrupt interfaces on Si₃Ge(001), and has no native oxide, interlayer, hydrogen or fixed charge. The insulator has just enough extra anions to take the electrons of the faces' cut bonds. The channel is an unstrained, ordered cell of eight atoms, and not a random alloy. The insulator was melted and quenched between the faces by the learned potential PET-MAD, with every mass set to 25 u, under restraints that keep the channel whole, its back bonds free of anions, the anions apart and the film unpolarised. Then r²SCAN relaxed it for up to about eight steps at one k-point, with the channel's inner planes held, and lined up the two sides by the potentials at their atoms. The insulator's edges are medians over 6 cells of the glass alone, which PET-MAD quenched and r²SCAN relaxed. They are from PBE0 with 1/ε∞ of exact exchange, in one snapshot of PET-MAD's zero-point and 300 K vibrations. The channel's edges are HSE06's at r²SCAN's lattice, with the valence edge raised as spin–orbit coupling raises r²SCAN's. The code is our DFT code, but for the channel's lattice and spin–orbit shift and the glass's ε∞, which are VASP's.", "check_against_measurements": {"summary": "This method failed its check, against internal photoemission from one group on 12 channels and photoemission from seven groups on silicon. Between channels, a change in the insulator's conduction edge over the channel's valence edge was 0.68 eV off (root mean square), where 0.5 was allowed and predicting no change gives 0.70. A change of insulator was 0.69 eV off for electrons, against 0.64, and 0.87 for holes, against 0.92. Without silica, both were about twice as far off as predicting no change. Against internal photoemission, the conduction edges of insulators other than silica lay 0.5 eV too low on silicon, on average, and 0.5 eV too high on germanium. Barriers for holes were 0.7 eV too high on average, and Al₂O₃'s and HfO₂'s on silicon 0.9 to 2.3 eV too high. Nine of the alloy channels weren't compared, SiGe among them. The channel's gap, which the barrier for electrons subtracts, is unchecked, as are the density, the permittivity and the bonds.", "properties": {}}, "caveats": ["The potential feels no long-range field, and it sets where the ions near the interface end up, and so the interface's dipole. Melting eight pairs again in r²SCAN moved their mean barriers by up to 0.7 eV, and the standard errors leave that out.", "A stack has a gap if r²SCAN gives it over 0.3 eV at its one k-point. The others are averaged in, and the mean is unsound if they are the majority.", "By our own rule, a cell is partly crystallised if its cations' strongest Bragg peak is over half a perfect crystal's. Glassy ones have 0.15 to 0.4 of it, and some lie between.", "The hybrid's gaps of these glasses can miss those of real films by about 2 eV either way. Silica's is 9.9 eV against a measured 8.9 (Afanas'ev and Stesmans, 2000)."], "against_photoemission": "This very pair wasn't compared. In the check's Y₂O₃ on Si, the insulator's conduction edge over the channel's valence edge is 0.13 eV below the median of 2 series of measurements (whose values span 0.4 eV), and the barrier for holes is 0.14 eV below the median of 2 series of measurements (whose values span 0.8 eV). In the check's ZrO₂ on Si, the insulator's conduction edge over the channel's valence edge is 0.57 eV below the median of 3 series of measurements (whose values span 1.0 eV), and the barrier for holes is 0.30 eV above the median of 3 series of measurements (whose values span 0.6 eV). This design may miss by another amount.", "this_stack": {"electron_barrier_ev": 1.717, "hole_barrier_ev": 3.096, "r2scan_gap_at_one_k_point_ev": 1.159}, "mean_of_all_stacks": {"electron_barrier_ev": 1.617, "hole_barrier_ev": 3.195, "percent_with_a_gap": 90.0}, "partly_crystallised": false, "strongest_bragg_peak_of_the_cations": 0.335, "mean_atom_of_the_channel_faces": {"bonds_to_insulator_anions": 2.062, "bonds_to_insulator_cations": 0.0, "bonds_along_the_face": 0.0, "share_with_under_four_bonds": 0.0}, "largest_force_left_ev_angstrom": 0.074, "quench_ps": 13.8, "structure_from_learned_potential": {"lattice_angstrom": [[10.99, 0.0, 0.0], [0.0, 10.99, 0.0], [0.0, 0.0, 30.141]], "sites_fractional": [["Si", 0.0308, 0.0207, 0.4601], ["Si", 0.2355, 0.229, 0.4609], ["Si", 0.9758, 0.4905, 0.4593], ["Si", 0.2817, 0.7778, 0.4501], ["Si", 0.476, 0.9975, 0.4538], ["Si", 0.7755, 0.2795, 0.4558], ["Si", 0.515, 0.5325, 0.453], ["Si", 0.7385, 0.7212, 0.4593], ["Ge", 0.1242, 0.3759, 0.4167], ["Si", 0.3681, 0.1312, 0.4089], ["Ge", 0.1258, 0.8796, 0.4103], ["Si", 0.3861, 0.6384, 0.4055], ["Ge", 0.6229, 0.3774, 0.4121], ["Si", 0.8851, 0.1306, 0.4147], ["Ge", 0.63, 0.878, 0.4164], ["Si", 0.8746, 0.6239, 0.4097], ["Si", 0.0039, 0.2528, 0.3663], ["Ge", 0.251, 0.0028, 0.3625], ["Si", 0.9995, 0.7503, 0.3654], ["Ge", 0.251, 0.5019, 0.3667], ["Si", 0.4993, 0.2515, 0.3653], ["Ge", 0.7555, 0.0042, 0.368], ["Si", 0.5108, 0.7605, 0.3632], ["Ge", 0.7492, 0.5005, 0.3635], ["Si", 0.1236, 0.1264, 0.319], ["Si", 0.3764, 0.3736, 0.319], ["Si", 0.1236, 0.6264, 0.319], ["Si", 0.3764, 0.8736, 0.319], ["Si", 0.6236, 0.1264, 0.319], ["Si", 0.8764, 0.3736, 0.319], ["Si", 0.6236, 0.6264, 0.319], ["Si", 0.8764, 0.8736, 0.319], ["Si", 0.9986, 0.0014, 0.2745], ["Si", 0.2514, 0.2486, 0.2745], ["Si", 0.9986, 0.5014, 0.2745], ["Si", 0.2514, 0.7486, 0.2745], ["Si", 0.4986, 0.0014, 0.2745], ["Si", 0.7514, 0.2486, 0.2745], ["Si", 0.4986, 0.5014, 0.2745], ["Si", 0.7514, 0.7486, 0.2745], ["Ge", 0.1236, 0.3736, 0.2289], ["Si", 0.3764, 0.1264, 0.2289], ["Ge", 0.1236, 0.8736, 0.2289], ["Si", 0.3764, 0.6264, 0.2289], ["Ge", 0.6236, 0.3736, 0.2289], ["Si", 0.8764, 0.1264, 0.2289], ["Ge", 0.6236, 0.8736, 0.2289], ["Si", 0.8764, 0.6264, 0.2289], ["Si", 0.9986, 0.2486, 0.1823], ["Ge", 0.2514, 0.0014, 0.1823], ["Si", 0.9986, 0.7486, 0.1823], ["Ge", 0.2514, 0.5014, 0.1823], ["Si", 0.4986, 0.2486, 0.1823], ["Ge", 0.7514, 0.0014, 0.1823], ["Si", 0.4986, 0.7486, 0.1823], ["Ge", 0.7514, 0.5014, 0.1823], ["Si", 0.1236, 0.1264, 0.1367], ["Si", 0.3764, 0.3736, 0.1367], ["Si", 0.1236, 0.6264, 0.1367], ["Si", 0.3764, 0.8736, 0.1367], ["Si", 0.6236, 0.1264, 0.1367], ["Si", 0.8764, 0.3736, 0.1367], ["Si", 0.6236, 0.6264, 0.1367], ["Si", 0.8764, 0.8736, 0.1367], ["Si", 0.0126, 0.9938, 0.0907], ["Si", 0.255, 0.2422, 0.0938], ["Si", 0.0044, 0.499, 0.0918], ["Si", 0.2553, 0.7453, 0.0897], ["Si", 0.5113, 0.9928, 0.0908], ["Si", 0.753, 0.245, 0.0934], ["Si", 0.5016, 0.501, 0.0879], ["Si", 0.7516, 0.7445, 0.091], ["Ge", 0.127, 0.362, 0.0481], ["Si", 0.3874, 0.1241, 0.0499], ["Ge", 0.1201, 0.8512, 0.04], ["Si", 0.378, 0.6273, 0.0383], ["Ge", 0.6284, 0.3604, 0.0452], ["Si", 0.887, 0.1286, 0.0504], ["Ge", 0.6324, 0.8628, 0.0391], ["Si", 0.8832, 0.6254, 0.0466], ["Si", 0.9852, 0.2601, 0.0004], ["Ge", 0.2846, 0.9823, 0.0027], ["Si", 0.9405, 0.7447, 0.9851], ["Ge", 0.2707, 0.4558, 0.9972], ["Si", 0.4936, 0.2472, 0.9988], ["Ge", 0.7979, 0.9854, 0.001], ["Si", 0.485, 0.7645, 0.9879], ["Ge", 0.772, 0.4749, 0.0005], ["O", 0.3425, 0.4603, 0.58], ["O", 0.8704, 0.3888, 0.4767], ["O", 0.29, 0.1136, 0.6999], ["O", 0.841, 0.8494, 0.8105], ["Zr", 0.9662, 0.5876, 0.6331], ["Y", 0.4842, 0.4427, 0.7352], ["O", 0.6511, 0.2468, 0.5856], ["O", 0.6294, 0.3798, 0.7861], ["Zr", 0.2532, 0.7672, 0.6381], ["O", 0.3357, 0.7174, 0.696], ["O", 0.0083, 0.9503, 0.5071], ["Zr", 0.951, 0.864, 0.6519], ["O", 0.5781, 0.0863, 0.7848], ["Zr", 0.7489, 0.4644, 0.8318], ["O", 0.6251, 0.6246, 0.4718], ["O", 0.0276, 0.6539, 0.9587], ["Zr", 0.3344, 0.6078, 0.5398], ["Y", 0.4394, 0.9236, 0.5488], ["Y", 0.7748, 0.0797, 0.6037], ["Zr", 0.5901, 0.8846, 0.6465], ["O", 0.3042, 0.2687, 0.505], ["O", 0.98, 0.8329, 0.8865], ["O", 0.793, 0.0618, 0.9491], ["O", 0.4113, 0.8916, 0.973], ["O", 0.0918, 0.3286, 0.8807], ["O", 0.1138, 0.3714, 0.798], ["O", 0.0676, 0.1103, 0.79], ["O", 0.2709, 0.0262, 0.5678], ["Zr", 0.717, 0.6889, 0.9121], ["Y", 0.9557, 0.2936, 0.6531], ["O", 0.8673, 0.3182, 0.7867], ["O", 0.0843, 0.4458, 0.625], ["O", 0.0923, 0.7007, 0.6681], ["O", 0.9414, 0.8994, 0.9831], ["O", 0.8018, 0.7393, 0.508], ["O", 0.1559, 0.2014, 0.6225], ["O", 0.8528, 0.7035, 0.6705], ["Y", 0.1668, 0.771, 0.7383], ["O", 0.365, 0.1894, 0.8833], ["O", 0.8735, 0.4747, 0.6815], ["O", 0.3639, 0.6583, 0.7926], ["O", 0.1699, 0.9233, 0.6469], ["O", 0.3773, 0.8842, 0.4701], ["O", 0.1959, 0.4179, 0.9465], ["Y", 0.085, 0.0999, 0.5629], ["O", 0.8944, 0.3653, 0.9764], ["Zr", 0.4438, 0.055, 0.734], ["Y", 0.9823, 0.4637, 0.7522], ["Y", 0.4864, 0.2424, 0.8225], ["O", 0.0009, 0.8975, 0.7171], ["O", 0.1267, 0.0938, 0.8782], ["O", 0.209, 0.6907, 0.5792], ["O", 0.0192, 0.5635, 0.5023], ["O", 0.3389, 0.1336, 0.7877], ["Zr", 0.3094, 0.063, 0.6353], ["O", 0.6174, 0.5838, 0.864], ["O", 0.7983, 0.7378, 0.9672], ["O", 0.5965, 0.3377, 0.8756], ["Zr", 0.2404, 0.5219, 0.8184], ["Zr", 0.6789, 0.952, 0.8229], ["O", 0.3628, 0.5482, 0.8715], ["O", 0.4241, 0.4921, 0.4933], ["O", 0.8715, 0.113, 0.8631], ["O", 0.5206, 0.6927, 0.9417], ["Y", 0.505, 0.472, 0.9142], ["O", 0.7973, 0.0525, 0.773], ["O", 0.2261, 0.7117, 0.4941], ["Y", 0.2201, 0.2621, 0.7472], ["Zr", 0.9536, 0.9669, 0.7753], ["Y", 0.9721, 0.0064, 0.9153], ["Zr", 0.2006, 0.2253, 0.9177], ["O", 0.0504, 0.1812, 0.9609], ["O", 0.1245, 0.132, 0.4782], ["O", 0.1004, 0.591, 0.858], ["O", 0.0572, 0.309, 0.7106], ["O", 0.3298, 0.9019, 0.7591], ["O", 0.4733, 0.7153, 0.5471], ["O", 0.6157, 0.9557, 0.5848], ["Zr", 0.7726, 0.3538, 0.5546], ["O", 0.2863, 0.0779, 0.9534], ["O", 0.9069, 0.2354, 0.5784], ["O", 0.8541, 0.3605, 0.873], ["O", 0.9581, 0.7441, 0.5942], ["O", 0.3744, 0.9172, 0.8716], ["O", 0.4084, 0.3589, 0.9762], ["Y", 0.5651, 0.2531, 0.6522], ["O", 0.6036, 0.44, 0.6723], ["O", 0.4005, 0.8775, 0.6218], ["O", 0.126, 0.6009, 0.7681], ["O", 0.0922, 0.8506, 0.8024], ["Y", 0.6723, 0.6439, 0.56], ["O", 0.6254, 0.6988, 0.6313], ["Zr", 0.9701, 0.7186, 0.8384], ["O", 0.5214, 0.2381, 0.7243], ["Y", 0.467, 0.3178, 0.543], ["O", 0.546, 0.8962, 0.7132], ["O", 0.9584, 0.9999, 0.6044], ["O", 0.7167, 0.239, 0.5023], ["Y", 0.2338, 0.9968, 0.8232], ["O", 0.8588, 0.5727, 0.7961], ["O", 0.3931, 0.2391, 0.6094], ["Y", 0.4648, 0.7305, 0.8574], ["Zr", 0.4472, 0.0428, 0.9119], ["O", 0.4946, 0.0618, 0.6603], ["O", 0.5957, 0.079, 0.8715], ["O", 0.6526, 0.836, 0.8802], ["Y", 0.0121, 0.4949, 0.9141], ["O", 0.6944, 0.5085, 0.9496], ["O", 0.8254, 0.5157, 0.5899], ["O", 0.5889, 0.6268, 0.7292], ["O", 0.5068, 0.0588, 0.5007], ["Y", 0.7229, 0.2173, 0.7475], ["Zr", 0.254, 0.3626, 0.6305], ["Y", 0.0228, 0.7472, 0.5277], ["O", 0.7697, 0.2018, 0.67], ["Y", 0.7292, 0.2089, 0.905], ["O", 0.5494, 0.1683, 0.9577], ["Zr", 0.7037, 0.5895, 0.6791], ["Zr", 0.4621, 0.7606, 0.7476], ["O", 0.7709, 0.9307, 0.6539], ["Zr", 0.9863, 0.2451, 0.8338], ["O", 0.8581, 0.6112, 0.8813], ["O", 0.3213, 0.3874, 0.6899], ["O", 0.5579, 0.8286, 0.8011], ["O", 0.3566, 0.3885, 0.789], ["O", 0.6213, 0.4597, 0.5451]]}, "structure_after_r2scan": {"lattice_angstrom": [[10.99, 0.0, 0.0], [0.0, 10.99, 0.0], [0.0, 0.0, 30.141]], "sites_fractional": [["Si", 0.0235, 0.0205, 0.4596], ["Si", 0.2281, 0.2278, 0.4603], ["Si", 0.9689, 0.4929, 0.4601], ["Si", 0.2725, 0.779, 0.4498], ["Si", 0.4692, 0.996, 0.4547], ["Si", 0.7704, 0.2811, 0.456], ["Si", 0.5051, 0.5335, 0.4544], ["Si", 0.7286, 0.7212, 0.4598], ["Ge", 0.1188, 0.378, 0.4178], ["Si", 0.3648, 0.1311, 0.4096], ["Ge", 0.1191, 0.8804, 0.4099], ["Si", 0.3797, 0.639, 0.406], ["Ge", 0.6161, 0.3783, 0.4134], ["Si", 0.8801, 0.1321, 0.4149], ["Ge", 0.6244, 0.879, 0.4171], ["Si", 0.8685, 0.6256, 0.4109], ["Si", 0.0024, 0.2521, 0.3663], ["Ge", 0.2497, 0.0018, 0.3625], ["Si", 0.9958, 0.7483, 0.3652], ["Ge", 0.2484, 0.5003, 0.3666], ["Si", 0.4971, 0.2502, 0.3653], ["Ge", 0.7533, 0.0033, 0.3677], ["Si", 0.508, 0.7585, 0.3635], ["Ge", 0.7465, 0.4994, 0.364], ["Si", 0.1236, 0.1264, 0.319], ["Si", 0.3764, 0.3736, 0.319], ["Si", 0.1236, 0.6264, 0.319], ["Si", 0.3764, 0.8736, 0.319], ["Si", 0.6236, 0.1264, 0.319], ["Si", 0.8764, 0.3736, 0.319], ["Si", 0.6236, 0.6264, 0.319], ["Si", 0.8764, 0.8736, 0.319], ["Si", 0.9986, 0.0014, 0.2745], ["Si", 0.2514, 0.2486, 0.2745], ["Si", 0.9986, 0.5014, 0.2745], ["Si", 0.2514, 0.7486, 0.2745], ["Si", 0.4986, 0.0014, 0.2745], ["Si", 0.7514, 0.2486, 0.2745], ["Si", 0.4986, 0.5014, 0.2745], ["Si", 0.7514, 0.7486, 0.2745], ["Ge", 0.1236, 0.3736, 0.2289], ["Si", 0.3764, 0.1264, 0.2289], ["Ge", 0.1236, 0.8736, 0.2289], ["Si", 0.3764, 0.6264, 0.2289], ["Ge", 0.6236, 0.3736, 0.2289], ["Si", 0.8764, 0.1264, 0.2289], ["Ge", 0.6236, 0.8736, 0.2289], ["Si", 0.8764, 0.6264, 0.2289], ["Si", 0.9986, 0.2486, 0.1823], ["Ge", 0.2514, 0.0014, 0.1823], ["Si", 0.9986, 0.7486, 0.1823], ["Ge", 0.2514, 0.5014, 0.1823], ["Si", 0.4986, 0.2486, 0.1823], ["Ge", 0.7514, 0.0014, 0.1823], ["Si", 0.4986, 0.7486, 0.1823], ["Ge", 0.7514, 0.5014, 0.1823], ["Si", 0.1236, 0.1264, 0.1367], ["Si", 0.3764, 0.3736, 0.1367], ["Si", 0.1236, 0.6264, 0.1367], ["Si", 0.3764, 0.8736, 0.1367], ["Si", 0.6236, 0.1264, 0.1367], ["Si", 0.8764, 0.3736, 0.1367], ["Si", 0.6236, 0.6264, 0.1367], ["Si", 0.8764, 0.8736, 0.1367], ["Si", 0.0126, 0.9922, 0.0908], ["Si", 0.2525, 0.244, 0.0942], ["Si", 0.0027, 0.4999, 0.0919], ["Si", 0.2531, 0.7476, 0.0896], ["Si", 0.5092, 0.9945, 0.0911], ["Si", 0.7507, 0.2458, 0.0941], ["Si", 0.499, 0.5004, 0.088], ["Si", 0.7483, 0.746, 0.0913], ["Ge", 0.12, 0.3588, 0.0483], ["Si", 0.3822, 0.1242, 0.0506], ["Ge", 0.1135, 0.8464, 0.0388], ["Si", 0.3724, 0.6259, 0.0384], ["Ge", 0.6223, 0.3572, 0.0458], ["Si", 0.8812, 0.125, 0.0522], ["Ge", 0.625, 0.862, 0.0389], ["Si", 0.8741, 0.6218, 0.0479], ["Si", 0.9738, 0.2572, 0.0022], ["Ge", 0.2767, 0.9818, 0.0054], ["Si", 0.9135, 0.738, 0.9858], ["Ge", 0.2598, 0.4529, 0.9969], ["Si", 0.4837, 0.2488, 0.9997], ["Ge", 0.7858, 0.987, 0.0027], ["Si", 0.4766, 0.7654, 0.9883], ["Ge", 0.7608, 0.4747, 0.0009], ["O", 0.3182, 0.4632, 0.581], ["O", 0.8626, 0.3915, 0.4775], ["O", 0.2633, 0.1175, 0.7011], ["O", 0.8126, 0.8472, 0.8054], ["Zr", 0.9395, 0.5889, 0.634], ["Y", 0.4558, 0.4416, 0.7358], ["O", 0.6293, 0.2475, 0.5855], ["O", 0.6009, 0.3805, 0.7871], ["Zr", 0.2278, 0.7689, 0.6395], ["O", 0.306, 0.7179, 0.6982], ["O", 0.996, 0.9526, 0.5072], ["Zr", 0.9273, 0.8654, 0.653], ["O", 0.5543, 0.0876, 0.7836], ["Zr", 0.7224, 0.4603, 0.8352], ["O", 0.6152, 0.6251, 0.4741], ["O", 0.9974, 0.6515, 0.956], ["Zr", 0.3147, 0.6098, 0.5396], ["Y", 0.4151, 0.9241, 0.5495], ["Y", 0.7505, 0.0781, 0.603], ["Zr", 0.5646, 0.8853, 0.6473], ["O", 0.2935, 0.2679, 0.5052], ["O", 0.8854, 0.8087, 0.8868], ["O", 0.7759, 0.0588, 0.9499], ["O", 0.4019, 0.8928, 0.9741], ["O", 0.0685, 0.3152, 0.8806], ["O", 0.0848, 0.3807, 0.7988], ["O", 0.049, 0.115, 0.7928], ["O", 0.2474, 0.0285, 0.5694], ["Zr", 0.7247, 0.7088, 0.9068], ["Y", 0.931, 0.2922, 0.6542], ["O", 0.8376, 0.3272, 0.788], ["O", 0.0597, 0.4479, 0.6293], ["O", 0.0664, 0.7047, 0.67], ["O", 0.9205, 0.8925, 0.983], ["O", 0.789, 0.7414, 0.5092], ["O", 0.1324, 0.2045, 0.6233], ["O", 0.8277, 0.7047, 0.6717], ["Y", 0.1397, 0.7759, 0.7404], ["O", 0.3412, 0.1839, 0.8834], ["O", 0.8463, 0.4755, 0.6824], ["O", 0.326, 0.6669, 0.794], ["O", 0.1464, 0.926, 0.6487], ["O", 0.3681, 0.8844, 0.4701], ["O", 0.1814, 0.4091, 0.947], ["Y", 0.062, 0.1015, 0.5634], ["O", 0.887, 0.3654, 0.9788], ["Zr", 0.4177, 0.0579, 0.7346], ["Y", 0.9535, 0.4662, 0.7517], ["Y", 0.4628, 0.2452, 0.8244], ["O", 0.9771, 0.9026, 0.7189], ["O", 0.1086, 0.0675, 0.8842], ["O", 0.189, 0.6949, 0.5796], ["O", 0.0125, 0.5647, 0.5038], ["O", 0.3165, 0.1374, 0.7888], ["Zr", 0.2851, 0.066, 0.6366], ["O", 0.6047, 0.5949, 0.8655], ["O", 0.7684, 0.7331, 0.9697], ["O", 0.5813, 0.3476, 0.8757], ["Zr", 0.2188, 0.5286, 0.8218], ["Zr", 0.6556, 0.9547, 0.8218], ["O", 0.3454, 0.5513, 0.8726], ["O", 0.4115, 0.4954, 0.4945], ["O", 0.8518, 0.1074, 0.8636], ["O", 0.5099, 0.6968, 0.9415], ["Y", 0.4979, 0.4846, 0.9175], ["O", 0.7794, 0.0664, 0.7772], ["O", 0.2141, 0.7179, 0.4945], ["Y", 0.1904, 0.2622, 0.75], ["Zr", 0.9302, 0.97, 0.7774], ["Y", 0.9407, 0.9865, 0.9126], ["Zr", 0.1762, 0.2121, 0.9187], ["O", 0.0323, 0.1749, 0.9627], ["O", 0.1183, 0.13, 0.4778], ["O", 0.0784, 0.594, 0.8611], ["O", 0.0234, 0.3028, 0.714], ["O", 0.3027, 0.9063, 0.7602], ["O", 0.454, 0.7161, 0.5488], ["O", 0.5899, 0.9561, 0.586], ["Zr", 0.7537, 0.3538, 0.5545], ["O", 0.2769, 0.0806, 0.9564], ["O", 0.8848, 0.2372, 0.5807], ["O", 0.8308, 0.3512, 0.8741], ["O", 0.9376, 0.7472, 0.5956], ["O", 0.356, 0.9177, 0.8731], ["O", 0.4029, 0.3652, 0.9782], ["Y", 0.544, 0.2536, 0.6525], ["O", 0.5791, 0.441, 0.6733], ["O", 0.3759, 0.8779, 0.6233], ["O", 0.0738, 0.6197, 0.775], ["O", 0.0628, 0.8566, 0.8077], ["Y", 0.6534, 0.6459, 0.5599], ["O", 0.6024, 0.7001, 0.6325], ["Zr", 0.9392, 0.6975, 0.8313], ["O", 0.4955, 0.2413, 0.7242], ["Y", 0.4455, 0.3227, 0.5454], ["O", 0.5177, 0.8962, 0.7139], ["O", 0.9358, 0.0023, 0.6057], ["O", 0.7124, 0.2372, 0.5025], ["Y", 0.2145, 0.9973, 0.8252], ["O", 0.8284, 0.5773, 0.7946], ["O", 0.3703, 0.2424, 0.6114], ["Y", 0.4487, 0.735, 0.8601], ["Zr", 0.4296, 0.0425, 0.9132], ["O", 0.4697, 0.0637, 0.6616], ["O", 0.5741, 0.0879, 0.8704], ["O", 0.6275, 0.8486, 0.8797], ["Y", 0.9923, 0.4867, 0.9151], ["O", 0.6869, 0.5016, 0.9496], ["O", 0.808, 0.5186, 0.5889], ["O", 0.5574, 0.6266, 0.7304], ["O", 0.4971, 0.0535, 0.5026], ["Y", 0.6964, 0.2218, 0.7477], ["Zr", 0.2296, 0.366, 0.6313], ["Y", 0.0078, 0.749, 0.5291], ["O", 0.7437, 0.2019, 0.6707], ["Y", 0.708, 0.207, 0.9065], ["O", 0.5366, 0.1723, 0.9573], ["Zr", 0.6762, 0.592, 0.681], ["Zr", 0.434, 0.763, 0.7488], ["O", 0.7458, 0.9322, 0.6544], ["Zr", 0.9567, 0.2473, 0.833], ["O", 0.8395, 0.5864, 0.8769], ["O", 0.2896, 0.3909, 0.6918], ["O", 0.5318, 0.8297, 0.8015], ["O", 0.3289, 0.3924, 0.7908], ["O", 0.6027, 0.4607, 0.5468]]}, "definitions": "The barrier for holes is the channel's valence edge less the insulator's, and that for electrons is the insulator's conduction edge less the channel's. By our own rule, the glass's valence edge passes over one filled level for every 20 anions, which in oxides usually puts it 0.2 to 0.7 eV under the highest, and with nitrogen can put it further. Its conduction edge passes over up to as many empty levels that are spread over fewer than ten atoms.", "run_times": ["r²SCAN and HSE06 on the channel's crystal in our DFT code (8 atoms): 120 s on 16 vCPUs (Intel Xeon).", "melt, quench and vibrations of the glass with PET-MAD, 6 runs (99 atoms): 1,968 to 2,516 s each on 4 vCPUs (AMD EPYC).", "r²SCAN relaxation of the glass in our DFT code, 6 runs (99 atoms): 97 to 996 s each on 16 vCPUs (AMD EPYC, Intel Xeon).", "levels of the glass in our DFT code, once with HSE06 and twice with dielectric-dependent PBE0, 6 runs (99 atoms): 216 to 471 s each on 16 vCPUs (AMD EPYC, Intel Xeon).", "melt and quench of the insulator on the channel with PET-MAD, 10 runs (214 atoms): 578 to 1,156 s each on 16 vCPUs (AMD EPYC, Intel Xeon).", "r²SCAN relaxation of the stack in our DFT code, 10 runs (214 atoms): 105 to 393 s each on 16 vCPUs (AMD EPYC, Intel Xeon)."]}